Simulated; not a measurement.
{"formula": "YAlSi", "space_group": "I4_1md", "property": "optical response and colour of a metal", "method": {"name": "r²SCAN", "program": "dft", "known_error": "In our tests on 21 metals, its reflectance near 633 nm missed the measured one by 4 percentage points in the median, but by 19 to 28 in copper, TiN and AuAl₂, and in an earlier test by 38 in VN."}, "notes": ["The spectrum is that of independent particles, without local fields or spin–orbit coupling. The free electrons' damping isn't calculated, but taken as 0.1 eV. The transitions between bands are smeared by 0.1 eV, and their lifetimes, which would smooth peaks and dips, are left out.", "A reflectance is a flat surface's at normal incidence, and the colour is that of its mirror reflection in daylight. They and ε are means over polarisations. The film is free-standing and has that mean ε, and the sunlight is AM1.5G. The sphere is far smaller than the wavelength, and a value for a range is a mean over photon energy. The dip is the lowest clear local minimum from 390 to 750 nm, and its place is only rough."], "caution": "Some of these results are doubtful; see the notes after them.", "structure": {"cell": {"a": 4.107, "c": 14.436}, "sites": [["Y", "4a", 0, 0, 0], ["Al", "4a", 0, 0, 0.416], ["Si", "4a", 0, 0, 0.5809]], "relaxed_in": "r²SCAN", "starting_structure": "a calculated one from the Alexandria database"}, "values": {"unscreened_plasma_energy_of_free_electrons_eV": null, "polarisation_of_plasmon_and_onset": "none, as they are those of the mean ε", "lowest_plasmon_eV": null, "interband_onset_eV": null, "reflectance_percent": {"450 nm": 43, "550 nm": 54, "633 nm": 56, "650 nm": 56}, "permittivity_at_633_nm": {"ε1": 0.77, "ε2": 24}, "dip_in_reflectance": {"wavelength_nm": 430, "reflectance_percent": 41}, "interband_ε2": {"0.5 eV": 72, "0.75 eV": 52, "1 eV": 41, "1.25 eV": 30, "1.5 eV": 25, "2 eV": 23, "3 eV": 14, "5 eV": 10}, "colour_CIELAB": {"L*": 78, "a*": -1, "b*": 10, "C*": 10}, "sunlight_absorbed_by_an_opaque_piece_percent": 44, "daylight_through_a_10_nm_film_percent": 24, "width_of_hyperbolic_range_eV": 0.0, "absorption_of_a_small_sphere_in_water_um2_per_um3": {"400 to 700 nm": 15, "700 to 1350 nm": 4.7}, "mean_interband_ε2_from_800_to_2500_nm": 42}, "ground_state": {"method": "r²SCAN", "program": "dft", "energy_above_hull_meV_per_atom": 0, "magnetic_order": "none"}, "notes_on_the_results": {"notes": ["In this method it is a semimetal, whose few free carriers depend on how the Fermi level is smeared. Their plasma energy comes out about 1.4 eV (1.5 across c and 1.1 along c), which is too rough to count as a value, and the plasmon gets none either.", "Up to 8 eV, the mean ε₂ of the transitions between bands has a local peak of 17 at 3.2 eV. It is already over 1 at 0.3 eV, the lowest energy that is looked at, so no onset is given.", "At 633 nm, depending on the polarisation, it reflects 57% across c and 54% along c, a contrast of 2 points by the unrounded values.", "Between 0.5 and 5 eV, a small sphere of it in water absorbs with its most prominent peak at 2.71 eV, where its cross-section for each volume is 21 μm² per μm³ and ε is −0.13 + 11i for the polarisation that absorbs most. By 5 eV that cross-section has risen further, to 51. The sphere's plasmon needs ε₁ near −3.5 and a small ε₂.", "From 2.15 eV to 2.71 eV, ε₁ is negative for one polarisation and positive for another, and that is the widest of several such stretches. But to count as hyperbolic it has to be larger in size than ε₂ in both, and no such range is 0.05 eV wide. Within that stretch it comes nearest at 2.46 eV, where ε is −2.3 + 14i across c and 2.5 + 15i along c."]}, "run_times": {"this_property": ["r²SCAN single point with independent-particle optics (6 atoms, 512 k-points, 64 bands, k·p interpolation between the k-points): 26 s on 4 vCPUs (AMD EPYC)."]}}